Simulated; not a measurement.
{"formula": "RuOF2", "space_group": "Immm", "property": "relaxed structure and formation energy", "method": {"name": "r²SCAN+rVV10", "program": "dft", "known_error": "On layered crystals in our tests, it missed measured formation enthalpies by 0.08 eV per atom and volumes by 1.9% on average; but in 131 F-rich crystals, r²SCAN+rVV10, mostly without a U, made every volume smaller than the measured one, by 6% on average. Its competing phases and elements may have used one too. Put on one zero, their energies agreed within 0.13 meV per atom in nine of ten, but about one magnetic run in fifty ended in another state."}, "notes": ["A learned potential took the relaxation's first steps, and DFT finished it. No distortion of lower symmetry was looked for, except any that an order of spins or orbitals brings, so the crystal may be unstable against one.", "The hull is built from a list of measured and predicted phases of these elements, in the same method. Most of those were relaxed by a learned potential and then loosely by DFT, which in a few left the potential's cell as it was.", "In our tests the cohesive energies of 22 transition metals missed by 0.4 eV per atom on average, and a compound carries its elements' errors in proportion.", "The formation energy is relative to hcp Ru, O₂ molecules and F₂ molecules.", "Our list of phases has no other structure of this formula, so none was compared.", "Its gap is called direct or indirect in the zone of the magnetic cell, which is twice as large as the crystal's primitive cell and folds its bands.", "Without a U, the gap in r²SCAN+rVV10 of a compound with moments on an open d shell can be several times too narrow.", "The calculation leaves out spin–orbit coupling, which is strong on Ru, and can change or remove the moments, and with them the order and any gap.", "r²SCAN+rVV10 can choose the wrong magnetic order, or give one to a crystal that really has none."], "structure": {"cell": {"a": 3.139, "b": 3.636, "c": 8.354}, "sites": [["Ru", "2a", 0, 0, 0], ["O", "2d", 0.5, 0, 0.5], ["F", "4j", 0.5, 0, 0.1519]], "relaxed_in": "r²SCAN+rVV10", "before_relaxation": {"source": "a calculated one from the Open Quantum Materials Database", "space_group": "Immm", "cell": {"a": 3.119, "b": 3.643, "c": 8.303}, "sites": [["Ru", "2a", 0, 0, 0], ["O", "2d", 0.5, 0, 0.5], ["F", "4j", 0.5, 0, 0.1569]]}}, "values": {"formation_energy_eV_per_atom": -1.652, "energy_above_hull_meV_per_atom": 32, "cohesive_energy_eV_per_atom": 4.48, "band_gap_eV": 0.76, "gap_is_direct": false, "least_direct_gap_eV": 0.78, "density_g_per_cm3": 5.4, "volume_Å3_per_atom": 11.92, "magnetic_order": "antiferromagnetic", "kind_of_order_is_decided_in_this_method": true, "net_moment_μB_per_formula_unit": 0.0, "dimensions_of_bonding": 2, "is_polar": false, "nearest_neighbours_Å": {"Ru–O": 1.82, "Ru–F": 2.02}, "neighbours": {"Ru": "2 O at 1.82 Å (180° apart) and 4 F at 2.02 Å [RuO₂F₄ octahedron, angles 78 to 102°]", "O": "2 Ru at 1.82 Å (180° apart)", "F": "2 Ru at 2.02 Å (102° apart)"}, "shortest_distances_of_other_pairs_Å": {"Ru–Ru": 3.14}, "lowest_mixture_of_other_formulas": [{"formula": "Ru2O2F3", "space_group": "C2/c", "share_of_atoms": 0.583, "formation_energy_eV_per_atom": -1.651, "structure_is_by_analogy": true}, {"formula": "RuOF3", "space_group": "P2_12_12_1", "share_of_atoms": 0.417, "formation_energy_eV_per_atom": -1.731, "structure_is_by_analogy": true}], "energy_above_that_mixture_meV_per_atom": 32}, "notes_on_the_results": {"notes": ["Through its 2 O and 4 F, Ru shares edges with 2 Ru, and corners with 2 Ru (Ru–O–Ru 180°).", "The strongest bonds, judged by their lengths, form layers, and the shortest contact between those is F–F at 2.91 Å.", "The relaxed crystal is itself among the listed phases, one from OQMD."]}, "run_times": {"relaxation_and_ground_state": ["The learned potential PET-MAD, first guess at the structure, which DFT may not use (4 atoms): 16 s on 4 vCPUs (Intel Xeon).", "r²SCAN+rVV10 single point, 6 runs: from 4 s (4 atoms, 576 k-points, light settings) to 11 s (4 atoms, 576 k-points, spin-polarised, light settings) on 4 vCPUs, summing to 46 s.", "r²SCAN+rVV10 single point, 4 runs (spin-polarised, light settings): from 4 s (8 atoms, 288 k-points) to 7 s (16 atoms, 144 k-points) on 16 vCPUs (AMD EPYC), summing to 22 s.", "r²SCAN+rVV10 relaxation, 2 runs (4 atoms, 800 k-points, 8 steps): 10 to 14 s each on 4 vCPUs (AMD EPYC).", "r²SCAN+rVV10 relaxation, 6 runs: from 8 s (8 atoms, 448 k-points, spin-polarised, 2 steps) to 22 s (4 atoms, 4,608 k-points, spin-polarised, 6 steps) on 16 vCPUs (AMD EPYC), summing to 87 s.", "r²SCAN+rVV10 relaxation, 2 runs (8 atoms, spin-polarised): 45 s (448 k-points, 3 steps) and 86 s (192 k-points, 7 steps) on 16 vCPUs (AMD EPYC).", "r²SCAN+rVV10 single point (8 atoms, 448 k-points, spin-polarised): 18 s on 16 vCPUs (AMD EPYC).", "r²SCAN+rVV10 single point with band energies, 4 runs (8 atoms, 448 k-points, spin-polarised): from 7 s (bands at 45 k-points) to 9 s (bands at 375 k-points) on 16 vCPUs (AMD EPYC), summing to 32 s.", "Together these used 83 vCPU-minutes."]}}